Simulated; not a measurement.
{"formula": "EuFe2As2", "space_group": "I4/mmm", "property": "plasma frequency and Fermi velocity", "method": {"name": "r²SCAN", "program": "The DFT code and BoltzTraP2 26.3.1", "known_error": "In our tests on 28 metals, its plasma frequencies missed the measured ones by 13% in the median and were mostly too high, most of all in the magnets Fe and FeSn, at 1.7 and 2.6 times the measured."}, "notes": ["BoltzTraP2 interpolated the bands from 308 irreducible k-points. The sums over the Fermi surface are at 300 K, without spin–orbit coupling, averaged over magnetic domains. The plasma frequency is Drude's, unscreened. All electrons are taken to have one mean free path λ, which isn't calculated. Correlations that make electrons heavier are left out.", "r²SCAN puts europium's filled 4f states too high, so the real crystal may be a semiconductor, with no Fermi surface.", "These are the figures of the magnetic order that is given, and can change much with that order.", "The remaining notes are on the crystal's structure and ground state.", "r²SCAN can make the volume of a compound of divalent Eu 5% too small.", "r²SCAN puts europium's filled 4f states too high, which often closes a gap.", "In square sheets of Fe in tetrahedra, r²SCAN gives moments that are too large, and often a gap. Real crystals with such sheets are mostly metals, with smaller moments or, as in FeSe and LiFeAs, no magnetic order.", "r²SCAN can give a metal moments that are too large, or that the real one lacks, and can choose the wrong order."], "caution": "Some of these results are doubtful; see the notes after them.", "structure": {"cell": {"a": 3.932, "c": 12.344}, "sites": [["Eu", "2a", 0, 0, 0], ["Fe", "4d", 0, 0.5, 0.25], ["As", "4e", 0, 0, 0.3648]], "relaxed_in": "r²SCAN", "starting_structure": "a measured one from the Crystallography Open Database"}, "values": {"plasma_frequency_eV": 1.33, "rms_fermi_velocity_1e5_m_per_s": 2.6, "resistivity_times_mean_free_path_1e-16_ohm_m2": 75.9, "lowest_plasma_frequency_eV": 1.29, "highest_plasma_frequency_eV": 1.42, "resistivity_times_mean_free_path_along_best_axis_1e-16_ohm_m2": 74.5, "resistivity_times_mean_free_path_along_worst_axis_1e-16_ohm_m2": 78.9}, "measured": ["Measured: plasma energy 1.74 eV (single crystal, in the basal plane, 295 K, Drude-Lorentz fit of ab-plane optical conductivity)."], "ground_state": {"method": "r²SCAN", "program": "dft", "energy_above_hull_meV_per_atom": 0, "magnetic_order": "antiferromagnetic"}, "notes_on_the_results": {"notes": ["The plasma frequency is 1.29 eV in the ab plane and 1.42 along c, with a root mean square of 1.33.", "The resistivity times λ is 74.5 × 10⁻¹⁶ Ω m² in the ab plane and 78.9 along c, with a harmonic mean of 75.9.", "In this method it has few carriers, whose number rests on a slight overlap of the bands, so these figures are only rough.", "The remaining notes are on the crystal's structure and ground state.", "In its magnetic order, a distortion strains the crystal by up to 2.0%, which is averaged out in the structure that is given."]}, "run_times": {"this_property": ["r²SCAN single point with band energies, 3 runs (10 atoms, 512 k-points, spin-polarised): from 28 s (bands at 126 k-points) to 36 s (bands at 320 k-points) on 16 vCPUs (AMD EPYC), summing to 95 s.", "BoltzTraP2, band interpolation and Boltzmann transport, 2 runs (10 atoms, 20 bands): 6 s (126 irreducible k-points) and 7 s (308 irreducible k-points) on 4 vCPUs (Intel Xeon).", "Together these used 26 vCPU-minutes."]}}